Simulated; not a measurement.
{"formula": "Rb3Ca2H7", "space_group": "I4/mmm", "property": "electric field gradients and quadrupole couplings", "method": {"name": "r²SCAN", "program": "dft", "known_error": "In our tests on 74 crystals, 83 quadrupole couplings of various elements lay typically 10% from the measured ones, and within 25% four times in five, though small ones can be far off."}, "notes": ["The gradients are for atoms at rest. Vzz is the tensor's principal value of largest size. A coupling is the size of eQVzz/h, for the isotope's tabulated quadrupole moment Q (Stone, IAEA, INDC(NDS)-0833, 2021). A site's number counts its element's sites in the structure's order.", "Our tests had no ²H.", "The remaining notes are on the crystal's structure and ground state.", "The gap in r²SCAN is typically 20 to 30% too narrow, by our tests."], "structure": {"cell": {"a": 4.498, "c": 23.778}, "sites": [["Rb", "2a", 0, 0, 0], ["Rb", "4e", 0, 0, 0.1862], ["Ca", "4e", 0, 0, 0.4045], ["H", "2b", 0, 0, 0.5], ["H", "4e", 0, 0, 0.3081], ["H", "8g", 0, 0.5, 0.0949]], "relaxed_in": "r²SCAN", "starting_structure": "a calculated one, made by putting other elements into a structure from the Materials Project or the Crystallography Open Database and relaxing it with the learned potential PET-OMat"}, "values": {"sites": {"Rb1": {"Vzz_1e21_V_per_m2": 0.3, "asymmetry": 0.0, "Vzz_axis": "along c", "isotope": "87Rb", "quadrupole_coupling_size_MHz": 0.955, "highest_NQR_line_MHz": 0.478}, "Rb2": {"Vzz_1e21_V_per_m2": -1.46, "asymmetry": 0.0, "Vzz_axis": "along c (towards a neighbouring H)", "isotope": "87Rb", "quadrupole_coupling_size_MHz": 4.71, "highest_NQR_line_MHz": 2.36}, "Ca": {"Vzz_1e21_V_per_m2": -0.075, "asymmetry": 0.0, "isotope": "43Ca", "quadrupole_coupling_size_MHz": 0.074, "highest_NQR_line_MHz": 0.016}, "H1": {"Vzz_1e21_V_per_m2": 0.4, "asymmetry": 0.0, "isotope": "2H", "quadrupole_coupling_size_MHz": 0.028, "highest_NQR_line_MHz": 0.021}, "H2": {"Vzz_1e21_V_per_m2": 0.21, "asymmetry": 0.0, "isotope": "2H", "quadrupole_coupling_size_MHz": 0.015, "highest_NQR_line_MHz": 0.011}, "H3": {"Vzz_1e21_V_per_m2": 0.42, "asymmetry": 0.01, "isotope": "2H", "quadrupole_coupling_size_MHz": 0.029, "highest_NQR_line_MHz": 0.022}}}, "ground_state": {"method": "r²SCAN", "program": "dft", "energy_above_hull_meV_per_atom": 6, "magnetic_order": "none"}, "run_times": {"this_property": ["r²SCAN single point with electric field gradients (12 atoms, 243 k-points): 8 s on 4 vCPUs (Intel Xeon)."]}}